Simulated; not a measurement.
{"formula": "NbFeP", "space_group": "Pnma", "property": "Seebeck coefficient against doping and temperature", "of": {"carriers": "holes"}, "method": {"name": "Boltzmann equation at a constant relaxation time, on HSE06's bands with spin–orbit coupling, as our own script fitted them to its levels and r²SCAN's", "program": "The DFT code and BoltzTraP2 26.3.1", "known_error": "In our tests on five undoped semimetals at 300 K, it had the wrong sign in two, and missed the measured coefficients by 8 to 79 μV/K, while it gave another, Fe₂VAl, a false gap of about 1 eV. In later tests with the DFT code on ScAs and WSi₂, whose bands overlap by over 1 eV, it had the right signs, and missed their small coefficients by up to 7 μV/K. Our only test on a doped crystal whose bands overlap by over 0.1 eV in r²SCAN was Cu₃SbSe₄, which is really a semiconductor, and there it missed measured coefficients by up to 370 μV/K."}, "notes": ["BoltzTraP2 interpolated the bands from 799 k-points that symmetry leaves distinct, and misses further points near the edges by about 4 meV.", "Each mass is that of one parabolic band with as many holes and the same conductivity or Seebeck coefficient. Those are of the holes alone, and count the undoped crystal's own among them.", "The values without an axis are for grains of all orientations side by side.", "While one sign of carrier conducts, the coefficient depends on how the relaxation time changes with energy, and not on its length. The second set of values has scattering in proportion to the density of states, which in doped crystals missed measurements by more, nearly always falling short, and sometimes had the wrong sign. Among undoped semimetals it had the measured sign in CoSi, NbP, NbAs, TaAs and ScAs, but on r²SCAN's bands not in Fe₂VAl.", "Doping only moves the Fermi level in the static crystal's bands, which is crude at 10²¹ per cm³. Phonon drag and polarons are left out, and whether the crystal can be so doped or so heated isn't calculated."], "caution": "Some of these results are doubtful; see the notes after them.", "values": {"seebeck_coefficient_microvolt_per_K": null}, "structure": {"cell": {"a": 6.12, "b": 3.577, "c": 6.892}, "sites": [["Nb", "4c", 0.0201, 0.25, 0.1774], ["Fe", "4c", 0.1407, 0.25, 0.5628], ["P", "4c", 0.2792, 0.25, 0.8828]], "relaxed_in": "r²SCAN", "starting_structure": "a calculated one from the Materials Project"}, "ground_state": {"method": "r²SCAN", "program": "dft", "energy_above_hull_meV_per_atom": 0, "magnetic_order": "none"}, "notes_on_the_results": {"notes": ["The fit to HSE06's levels misses by more than our check allows. So the figures are only a guide, and aren't counted as this crystal's values.", "The bands are r²SCAN's, corrected by a fit to HSE06's own levels at 66 k-points. Near the edges the fit misses a point that is left out of it by about 32 meV, on average.", "The bands have an overlap of 0.65 eV, against an overlap of 0.42 eV in r²SCAN with spin–orbit coupling. A narrow gap or an overlap can change much with the method, and these results with it. HSE06 was made self-consistent on a thin k-mesh, which can widen a narrow gap by about 0.05 eV.", "Within 0.3 eV of their top, the valence bands have maxima at a point near k = (0.07, 0.14, 0) (2 valleys). Here k is in the reciprocal axes of the conventional cell. Near the conduction band's bottom the fit misses one of HSE06's own levels by 41 meV. Valleys with a barrier of under 15 meV between them count as one.", "If the real crystal has a gap, even HSE06 may leave it too narrow or closed, since the structure was relaxed without one, which can move the bonds that set it.", "The undoped crystal's own electrons and holes change the coefficient by 10 μV/K or more up to 10²¹ per cm³ at 300 K, up to 10²¹ at 600 K and up to 10²¹ at 900 K, and the second set's often at heavier doping and lower temperature too. Those values, of which some even have their sign reversed, hang on the overlap, and on giving electrons and holes the same relaxation time.", "The undoped values hang on the overlap, and the coefficient above all on the assumption that electrons and holes have the same relaxation time. At 300 K the two sets disagree even in its sign, so the bands alone don't settle it.", "No doping that was calculated gives the coefficient the carriers' own sign, so they have no power factor."]}, "run_times": {"this_property": ["r²SCAN+SOC single point with band energies, 14 runs (12 atoms, 360 k-points): from 22 s (bands at 5 k-points) to 68 s (bands at 84 k-points) on 16 vCPUs, summing to 8.7 min.", "Gaussian-process model of a hybrid's correction to the bands, 5 runs: 2 to 3 s each on 4 vCPUs (Intel Xeon), summing to 14 s.", "HSE06+SOC single point with band energies, 5 runs (12 atoms, 45 k-points, light settings): from 7.3 min (bands at 9 k-points) to 12 min (bands at 12 k-points) on 16 vCPUs (AMD EPYC), summing to 45 min.", "BoltzTraP2, band interpolation and Boltzmann transport (12 atoms, 15 bands, 799 irreducible k-points): 31 s on 4 vCPUs (Intel Xeon).", "BoltzTraP2, band interpolation and search for valleys (12 atoms, 15 bands, 799 irreducible k-points): 24 s on 4 vCPUs (Intel Xeon).", "Together these used 14 vCPU-hours."]}}